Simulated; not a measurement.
{"formula": "Gd3Cu4Sn4", "space_group": "Immm", "property": "Mössbauer parameters", "of": {"nucleus": "119Sn"}, "method": {"name": "r²SCAN", "program": "dft", "known_error": "In our tests its isomer shifts missed 27 measured ones by 0.12 mm/s on average, and its splittings were typically a quarter off, and too large for tin(II)."}, "notes": ["The parameters are for atoms at rest. Velocities are for the γ ray of 23.87 keV. The splitting has the sign of eQVzz, for the excited level's tabulated quadrupole moment Q of −132 mb (Stone, IAEA, INDC(NDS)-0833, 2021). A site's number counts its element's sites in the structure's order.", "The hyperfine field rests on the calculated magnetic order, leaves out its orbital and dipolar parts, and isn't given as a value. At Sb in Pd₂MnSb it was 15% too large (Phys. Rev. C 13, OSTI 7362589).", "The isomer shift is against CaSnO₃ or SnO₂, from the density at the nucleus by a straight line that is fitted to the measured shifts of 27 sites. How well it ranks similar crystals hasn't been tested.", "Spin–orbit coupling is left out, which can move the gradients at and beside Gd and Sn. In our tests it moved some heavy elements' by next to nothing, and Bi's in Bi₂Se₃ by over half.", "The gradients are those of the magnetic state, whose order, uneven filling of the orbitals or slight distortion can give a site a gradient or an asymmetry that the structure's symmetry forbids.", "A range runs over a site's atoms, which the magnetic state makes differ.", "The remaining notes are on the crystal's structure and ground state.", "r²SCAN can choose the wrong magnetic order in a metal."], "caution": "The crystal's structure or ground state is in some doubt; see the notes after the results.", "structure": {"cell": {"a": 4.488, "b": 6.937, "c": 14.773}, "sites": [["Gd", "2a", 0, 0, 0], ["Gd", "4j", 0.5, 0, 0.3677], ["Cu", "8l", 0, 0.3151, 0.3306], ["Sn", "4h", 0, 0.2017, 0.5], ["Sn", "4i", 0, 0, 0.2166]], "relaxed_in": "r²SCAN", "starting_structure": "a measured one from the Crystallography Open Database"}, "values": {"sites": {"Sn1": {"isomer_shift_mm_per_s": 1.78, "quadrupole_splitting_mm_per_s": -0.91, "Vzz_1e21_V_per_m2": 10.4, "asymmetry": {"from": 0.55, "to": 0.59}, "Vzz_axis": "along b (towards a neighbouring Sn)", "contact_hyperfine_field_T": null}, "Sn2": {"isomer_shift_mm_per_s": 1.61, "quadrupole_splitting_mm_per_s": -0.94, "Vzz_1e21_V_per_m2": 10.8, "asymmetry": 0.59, "Vzz_axis": "along b", "contact_hyperfine_field_T": null}}, "mean_isomer_shift_mm_per_s": 1.7}, "ground_state": {"method": "r²SCAN", "program": "dft", "energy_above_hull_meV_per_atom": 0, "magnetic_order": "antiferromagnetic", "kind_of_order_is_decided_in_this_method": false}, "notes_on_the_results": {"notes": ["At Sn1 the calculation gives a contact hyperfine field of size 0.1 to 1.3 T.", "At Sn2 the calculation gives a contact hyperfine field of size 3.6 T.", "By Löwdin's projections, Sn1's valence shell holds 1.34 s and 3.17 p electrons, of which the p orbital along the axis of Vzz holds 0.92 electrons, and the two across it 1.13 each on average; Sn2's valence shell holds 1.41 s and 3.41 p electrons, of which the p orbital along the axis of Vzz holds 1.08 electrons, and the two across it 1.17 each on average. These counts move charge from anions to cations, so they compare only between sites with like neighbours, and to about 0.03 electron. In our tests such counts followed large changes of a gradient, but not always those of about 10%. In a few test crystals an s electron was worth about +3.6 mm/s of shift, and a p electron −0.4.", "The remaining notes are on the crystal's structure and ground state.", "The magnetic order is undecided, since the lowest states are too close to rank with confidence."]}, "run_times": {"this_property": ["r²SCAN single point with electric field gradients, 2 runs (22 atoms, spin-polarised): 3.0 min (6×6×6 k-mesh) and 11 min (8×8×8 k-mesh) on 16 vCPUs (AMD EPYC).", "r²SCAN single point (22 atoms, 216 k-points, spin-polarised): 5.3 min on 16 vCPUs (AMD EPYC).", "Together these used 5.1 vCPU-hours."]}}